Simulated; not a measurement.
{"case": "B in place of Al or Ga at the interface of Al₀.₅Ga₀.₅As on GaAs(001)", "method": "The results below are calculated by density functional theory, and not measured. Each follows the name of its functional. The learned potential PET-MAD relaxed 94 starting structures. From its lowest, r²SCAN in our DFT code (PAW, 500 eV, Gaussian smearing of 0.1 eV) relaxed 8 to 0.02 eV/Å on a shifted 3×3 k-mesh, and gave the listed sites' values on 5×5. The cell keeps the clean superlattice's size. HSE06, also in our DFT code, ran on the whole cell at r²SCAN's structures. Its value is its difference from r²SCAN on 2×2, added to r²SCAN's. Taking that on 2×2 with another shift instead moves the energies and shifts that are given by up to 0.01 eV. Band edges are the bulk crystal's in the same functional, placed in the cell by the potential at its atoms. For the lower density, only each region's lowest site, and any undistorted rival of a distorted one, were relaxed again by r²SCAN in a wider cell, with spin where they had it and values on 3×3. The meshes leave a change of under about 0.03 eV between the densities unresolved. A site has spin only where a moment is given. Nothing has spin–orbit coupling.", "check_against_measurements": "Eight partition energies, of B, P and As between Si or Ge and SiGe and of Be and Zn at junctions on GaAs and InP, were compared with values worked out from measured concentrations, after scaling to the measured alloy where that differed. r²SCAN had the preferred side right in all eight and missed them by 0.05 eV (root mean square), and HSE06 by 0.07 eV, against 0.12 eV for guessing no preference. Arsenic was tested only against Ge, and the values on Si are means over two ordered alloys, of which that with 25% Ge gave P no preference. No measurement tested the segregation energies to the interface itself, the shifts, the offsets, any interstitial, any other dopant or host, or any other sort of junction.", "numerical_checks": "In 13 cases at such junctions, r²SCAN single points in VASP came within 0.02 eV of our DFT code's for one segregation energy each and any shift, and a finer k-mesh moved those by up to 0.02 eV. A longer search found no lower site for that energy. In eight more, with Li, Na, Cu, Br, Tl, Pb, Sc and Cd, r²SCAN in VASP came within 0.03 eV.", "limits": "This is one ordered interface at 0 K, with one dopant atom in each cell. It has no steps, dislocations, vacancies, clusters or second phases, which can dominate a real sample, and nothing tests whether so much of the dopant would dissolve.", "interface": "Calculated figures here are r²SCAN's, unless another method is named. The cell is a coherent (001) superlattice of 28 Å of GaAs and 28 Å of Al₀.₅Ga₀.₅As, in the zinc-blende structure, at r²SCAN's lattice constant of GaAs (a = 5.667 Å). The Al₀.₅Ga₀.₅As is compressed by 0.1% in the plane. The Al₀.₅Ga₀.₅As is an ordered stand-in for the random alloy, in which every As has two Al and two Ga neighbours. Its cations have the CuAu order, along an axis in the interface's plane. The two crystals share a plane of As at each interface, which is counted with the crystal below it. The atoms and the period were relaxed in r²SCAN from the ideal lattice's sites. No intermixed or stepped interface was tried, and there are no dislocations.", "definitions": "The segregation energy is that of the cell with B on the lowest site found at the interface, less that with it on the lowest found in one side's interior, both in place of Al or Ga. It is negative where the dopant prefers the interface, which reaches from about 4.5 Å under the boundary to 3.6 Å over it. The boundary is the height at which GaAs, below, meets Al₀.₅Ga₀.₅As. The energies in sites count from that lowest site at the interface. Every cell is neutral and has one dopant, so in an interior too the dopants form a sheet. Its carriers can pass to the other side, 1 to 2 nm away, so that reference isn't a bulk crystal's at a set Fermi level. The shift is the rise that the dopant gives to the bands of Al₀.₅Ga₀.₅As against those of GaAs, from the electrostatic potential at each side's deep atoms, followed along its slope to the boundary. Only one of the cell's two interfaces is doped. An offset is the edge of Al₀.₅Ga₀.₅As less that of GaAs. Sites that replace different atoms are compared at the chemical potentials that the crystals GaAs and AlGaAs₂ set. It wasn't tried in place of As or as an interstitial, where it may lie lower.", "dopant_density_in_1e14_per_cm2": 1.56, "segregation_energy_eV": {"from the interior of GaAs": {"r2SCAN": 0.0, "HSE06": 0.0}, "from the interior of Al₀.₅Ga₀.₅As": {"r2SCAN": -0.06, "HSE06": -0.04}}, "band_offset_shift_eV": {"r2SCAN": 0.0, "HSE06": 0.0}, "lowest_site_at_the_interface": {"relaxed_in": "r2SCAN", "place": "the fourth atomic layer of GaAs", "sort": "in place of Ga", "height_over_the_boundary_A": -4.3, "neighbours": "4 As at 2.18 to 2.19 Å", "replaces_atom": 65}, "partition_energy_eV": {"inside Al₀.₅Ga₀.₅As less inside GaAs": {"r2SCAN": 0.05, "HSE06": 0.04}}, "band_offsets_eV": {"r2SCAN": {"clean": {"valence": -0.25, "conduction": 0.26}, "doped": {"valence": -0.25, "conduction": 0.26}}, "HSE06": {"clean": {"valence": -0.25, "conduction": 0.24}, "doped": {"valence": -0.25, "conduction": 0.24}}}, "at_a_lower_density_in_r2SCAN": {"dopant_density_in_1e14_per_cm2": 0.78, "segregation_energy_eV": {"from the interior of GaAs": 0.0, "from the interior of Al₀.₅Ga₀.₅As": -0.05}, "band_offset_shift_eV": 0.0, "neighbours_at_the_interface": "4 As at 2.17 Å"}, "sites": [{"relaxed_in": "r2SCAN", "place": "the interior of GaAs", "sort": "in place of Ga", "height_over_the_boundary_A": -15.6, "neighbours": "4 As at 2.18 to 2.19 Å", "replaces_atom": 33, "counts_as_the_interface": false, "energy_eV": {"r2SCAN": 0.0, "HSE06": 0.0}}, {"relaxed_in": "r2SCAN", "place": "the eighth atomic layer of GaAs", "sort": "in place of Ga", "height_over_the_boundary_A": -9.9, "neighbours": "4 As at 2.18 Å", "replaces_atom": 49, "counts_as_the_interface": false, "energy_eV": {"r2SCAN": 0.0}}, {"relaxed_in": "r2SCAN", "place": "the fourth atomic layer of GaAs", "sort": "in place of Ga", "height_over_the_boundary_A": -4.3, "neighbours": "4 As at 2.18 to 2.19 Å", "replaces_atom": 65, "counts_as_the_interface": true, "energy_eV": {"r2SCAN": 0.0, "HSE06": 0.0}, "band_offset_shift_eV": {"r2SCAN": 0.0, "HSE06": 0.0}}, {"relaxed_in": "r2SCAN", "place": "the second atomic layer of GaAs", "sort": "in place of Ga", "height_over_the_boundary_A": -1.4, "neighbours": "4 As at 2.18 to 2.19 Å", "replaces_atom": 73, "counts_as_the_interface": true, "energy_eV": {"r2SCAN": 0.02}, "band_offset_shift_eV": {"r2SCAN": -0.01}}, {"relaxed_in": "r2SCAN", "place": "the first atomic layer of Al₀.₅Ga₀.₅As", "sort": "in place of Ga", "height_over_the_boundary_A": 1.4, "neighbours": "4 As at 2.18 to 2.19 Å", "replaces_atom": 83, "counts_as_the_interface": true, "energy_eV": {"r2SCAN": 0.07}, "band_offset_shift_eV": {"r2SCAN": -0.01}}, {"relaxed_in": "r2SCAN", "place": "the first atomic layer of Al₀.₅Ga₀.₅As", "sort": "in place of Al", "height_over_the_boundary_A": 1.4, "neighbours": "4 As at 2.18 to 2.19 Å", "replaces_atom": 81, "counts_as_the_interface": true, "energy_eV": {"r2SCAN": 0.02, "HSE06": 0.01}, "band_offset_shift_eV": {"r2SCAN": -0.02, "HSE06": -0.02}}, {"relaxed_in": "r2SCAN", "place": "the interior of Al₀.₅Ga₀.₅As", "sort": "in place of Ga", "height_over_the_boundary_A": 12.8, "neighbours": "4 As at 2.18 Å", "replaces_atom": 115, "counts_as_the_interface": false, "energy_eV": {"r2SCAN": 0.11}}, {"relaxed_in": "r2SCAN", "place": "the interior of Al₀.₅Ga₀.₅As", "sort": "in place of Al", "height_over_the_boundary_A": 12.8, "neighbours": "4 As at 2.18 to 2.19 Å", "replaces_atom": 113, "counts_as_the_interface": false, "energy_eV": {"r2SCAN": 0.06, "HSE06": 0.04}}], "change_in_an_electrons_potential_energy": {"about": "In r²SCAN, with the dopant on that lowest site: the median over the other atoms in slices of 4 Å, against the deep atoms of GaAs.", "height_over_the_boundary_A": [-26, -22, -18, -14, -10, -6, -1, 2, 6, 10, 14, 18, 22, 26, 28], "eV": [0.0, 0.0, 0.0, 0.0, 0.01, 0.01, 0.0, 0.01, 0.0, 0.0, 0.0, 0.0, 0.0, 0.0, 0.0]}, "structures": {"about": "Cartesian positions in Å, both relaxed in r²SCAN. The doped one has the lowest site at the interface, and began from PET-MAD's relaxed structure. Atoms count from 1.", "cell": [[8.0147, 0.0, 0.0], [0.0, 8.0147, 0.0], [0.0, 0.0, 56.7324]], "boundary_z": 27.62, "clean": ["Ga 0.001 0.000 0.704", "Ga 4.008 4.008 0.704", "Ga 4.007 0.001 0.701", "Ga 0.001 4.008 0.701", "As 2.005 0.001 2.119", "As 6.013 4.009 2.119", "As 6.011 -0.002 2.119", "As 2.004 4.005 2.119", "Ga 2.004 2.003 3.536", "Ga 6.013 6.011 3.536", "Ga 2.005 6.011 3.534", "Ga 6.011 2.003 3.533", "As 4.008 2.004 4.951", "As 0.002 6.010 4.951", "As 4.009 6.010 4.951", "As 0.000 2.002 4.951", "Ga 0.001 -0.001 6.368", "Ga 4.008 4.007 6.368", "Ga 4.008 0.000 6.367", "Ga 0.001 4.006 6.367", "As 2.005 0.000 7.784", "As 6.012 4.008 7.785", "As 6.012 0.000 7.784", "As 2.005 4.006 7.784", "Ga 2.004 2.003 9.201", "Ga 6.012 6.011 9.202", "Ga 2.005 6.011 9.200", "Ga 6.010 2.004 9.200", "As 4.008 2.005 10.618", "As 0.001 6.011 10.617", "As 4.008 6.012 10.618", "As -0.001 2.004 10.617", "Ga -0.001 0.000 12.034", "Ga 4.007 4.008 12.035", "Ga 4.006 0.001 12.034", "Ga 0.000 4.008 12.034", "As 2.003 0.002 13.451", "As 6.010 4.010 13.451", "As 6.010 0.003 13.450", "As 2.003 4.009 13.451", "Ga 2.001 2.006 14.867", "Ga 6.009 6.014 14.867", "Ga 2.002 6.013 14.868", "Ga 6.008 2.006 14.867", "As 4.005 2.007 16.284", "As -0.002 6.013 16.284", "As 4.006 6.014 16.284", "As -0.003 2.006 16.284", "Ga -0.002 0.002 17.700", "Ga 4.005 4.010 17.701", "Ga 4.004 0.003 17.701", "Ga -0.003 4.010 17.700", "As 2.000 0.003 19.118", "As 6.008 4.011 19.118", "As 6.008 0.004 19.117", "As 2.000 4.010 19.117", "Ga 2.001 2.007 20.535", "Ga 6.008 6.015 20.534", "Ga 2.001 6.014 20.534", "Ga 6.008 2.007 20.534", "As 4.004 2.006 21.951", "As -0.003 6.013 21.950", "As 4.004 6.014 21.951", "As -0.003 2.007 21.951", "Ga -0.002 0.002 23.366", "Ga 4.005 4.010 23.366", "Ga 4.005 0.002 23.368", "Ga -0.003 4.010 23.368", "As 2.000 0.000 24.783", "As 6.007 4.008 24.783", "As 6.011 0.001 24.783", "As 2.003 4.008 24.783", "Ga 2.004 2.004 26.198", "Ga 6.011 6.012 26.198", "Ga 2.004 6.011 26.201", "Ga 6.012 2.004 26.201", "As 4.006 2.003 27.619", "As -0.002 6.011 27.619", "As 4.009 6.009 27.619", "As 0.003 2.003 27.619", "Al 0.002 -0.001 29.036", "Al 4.009 4.006 29.037", "Ga 4.009 -0.001 29.037", "Ga 0.001 4.007 29.036", "As 2.002 -0.002 30.456", "As 6.010 4.006 30.456", "As 6.015 -0.003 30.457", "As 2.007 4.004 30.457", "Al 2.006 2.000 31.876", "Al 6.012 6.009 31.876", "Ga 2.005 6.008 31.878", "Ga 6.013 2.002 31.878", "As 4.007 2.003 33.297", "As -0.002 6.010 33.297", "As 4.012 6.006 33.297", "As 0.006 1.998 33.297", "Al 0.002 -0.003 34.717", "Al 4.009 4.004 34.717", "Ga 4.010 -0.003 34.718", "Ga 0.001 4.005 34.717", "As 2.003 -0.001 36.137", "As 6.010 4.007 36.137", "As 6.016 -0.005 36.137", "As 2.008 4.002 36.137", "Al 2.005 2.001 37.557", "Al 6.012 6.008 37.557", "Ga 2.005 6.008 37.557", "Ga 6.012 2.001 37.558", "As 4.006 2.004 38.977", "As -0.002 6.011 38.977", "As 4.011 6.006 38.978", "As 0.004 1.999 38.977", "Al 0.000 -0.002 40.397", "Al 4.007 4.005 40.398", "Ga 4.007 -0.002 40.398", "Ga 0.000 4.005 40.397", "As 2.001 0.001 41.818", "As 6.008 4.009 41.818", "As 6.013 -0.004 41.818", "As 2.006 4.003 41.817", "Al 2.002 2.002 43.238", "Al 6.010 6.010 43.238", "Ga 2.002 6.010 43.238", "Ga 6.010 2.003 43.238", "As 4.003 2.006 44.658", "As -0.004 6.013 44.658", "As 4.008 6.008 44.658", "As 0.001 2.001 44.658", "Al -0.003 0.000 46.078", "Al 4.004 4.007 46.078", "Ga 4.004 0.000 46.078", "Ga -0.003 4.007 46.078", "As 1.998 0.004 47.498", "As 6.005 4.011 47.498", "As 6.011 -0.001 47.498", "As 2.003 4.006 47.498", "Al 2.001 2.005 48.918", "Al 6.008 6.012 48.918", "Ga 2.001 6.012 48.918", "Ga 6.008 2.005 48.918", "As 4.002 2.008 50.338", "As -0.005 6.015 50.338", "As 4.007 6.010 50.338", "As 0.000 2.002 50.338", "Al -0.002 0.001 51.759", "Al 4.005 4.009 51.759", "Ga 4.006 0.002 51.757", "Ga -0.002 4.008 51.757", "As 2.001 0.003 53.178", "As 6.008 4.012 53.178", "As 6.010 0.000 53.179", "As 2.003 4.006 53.179", "Al 2.003 2.005 54.598", "Al 6.010 6.013 54.598", "Ga 2.003 6.012 54.599", "Ga 6.010 2.006 54.599", "As 4.005 2.007 56.016", "As -0.002 6.013 56.016", "As 4.008 6.010 56.016", "As 0.000 2.003 56.016"], "doped": ["Ga 0.004 -0.016 0.701", "Ga 4.011 3.992 0.700", "Ga 4.011 -0.015 0.698", "Ga 0.004 3.992 0.698", "As 2.008 -0.014 2.122", "As 6.015 3.994 2.121", "As 6.014 -0.017 2.122", "As 2.007 3.990 2.121", "Ga 2.008 1.989 3.544", "Ga 6.015 5.995 3.544", "Ga 2.008 5.995 3.541", "Ga 6.015 1.989 3.541", "As 4.012 1.989 4.965", "As 0.005 5.995 4.964", "As 4.011 5.995 4.965", "As 0.004 1.989 4.964", "Ga 0.004 -0.015 6.384", "Ga 4.012 3.992 6.389", "Ga 4.011 -0.015 6.386", "Ga 0.004 3.992 6.387", "As 2.007 -0.015 7.806", "As 6.017 3.992 7.811", "As 6.016 -0.015 7.806", "As 2.006 3.992 7.811", "Ga 2.006 1.986 9.230", "Ga 6.017 5.998 9.231", "Ga 2.006 5.998 9.230", "Ga 6.017 1.986 9.230", "As 4.012 1.986 10.649", "As 0.004 6.000 10.656", "As 4.012 5.999 10.649", "As 0.004 1.984 10.656", "Ga 0.005 -0.016 12.089", "Ga 4.012 3.992 12.064", "Ga 4.012 -0.015 12.075", "Ga 0.005 3.992 12.070", "As 2.016 -0.016 13.507", "As 6.013 3.991 13.486", "As 6.008 -0.016 13.507", "As 2.011 3.991 13.486", "Ga 2.017 1.998 14.919", "Ga 6.009 5.984 14.918", "Ga 2.016 5.984 14.919", "Ga 6.008 1.999 14.919", "As 4.013 2.011 16.358", "As 0.005 5.985 16.324", "As 4.013 5.967 16.357", "As 0.005 1.995 16.325", "Ga 0.006 -0.018 17.724", "Ga 4.014 3.989 17.840", "Ga 4.013 -0.019 17.732", "Ga 0.006 3.990 17.755", "As 2.006 -0.017 19.136", "As 6.066 3.989 19.235", "As 6.020 -0.018 19.135", "As 1.961 3.990 19.234", "Ga 1.966 1.940 20.607", "Ga 6.061 6.043 20.607", "Ga 1.966 6.042 20.607", "Ga 6.060 1.937 20.608", "As 4.013 1.983 21.947", "As 0.006 6.195 22.112", "As 4.014 5.995 21.946", "As 0.006 1.783 22.113", "B 0.008 -0.019 23.349", "Ga 4.015 3.989 23.346", "Ga 4.014 -0.019 23.337", "Ga 0.007 3.989 23.362", "As 1.807 -0.019 24.585", "As 6.018 3.987 24.749", "As 6.221 -0.019 24.584", "As 2.011 3.989 24.748", "Ga 1.961 1.942 26.088", "Ga 6.065 6.035 26.086", "Ga 1.960 6.034 26.091", "Ga 6.065 1.941 26.091", "As 4.012 1.940 27.464", "As 0.003 5.997 27.562", "As 4.015 6.039 27.463", "As 0.008 1.981 27.563", "Al 0.006 -0.019 28.975", "Al 4.013 3.989 28.860", "Ga 4.013 -0.019 28.941", "Ga 0.006 3.989 28.967", "As 2.017 -0.017 30.377", "As 5.988 3.991 30.344", "As 6.009 -0.018 30.376", "As 2.038 3.989 30.344", "Al 2.018 1.994 31.784", "Al 6.006 5.986 31.784", "Ga 2.020 5.986 31.787", "Ga 6.004 1.994 31.787", "As 4.008 1.992 33.221", "As 0.003 5.989 33.200", "As 4.016 5.989 33.221", "As 0.007 1.992 33.200", "Al 0.005 -0.017 34.621", "Al 4.012 3.990 34.646", "Ga 4.012 -0.017 34.640", "Ga 0.005 3.991 34.635", "As 2.001 -0.014 36.057", "As 6.016 3.993 36.064", "As 6.023 -0.019 36.057", "As 2.008 3.988 36.064", "Al 2.006 1.985 37.485", "Al 6.018 5.996 37.485", "Ga 2.006 5.996 37.486", "Ga 6.018 1.985 37.486", "As 4.010 1.988 38.908", "As 0.002 5.998 38.913", "As 4.014 5.993 38.908", "As 0.007 1.984 38.913", "Al 0.005 -0.017 40.338", "Al 4.012 3.991 40.332", "Ga 4.012 -0.017 40.335", "Ga 0.005 3.991 40.336", "As 2.006 -0.014 41.761", "As 6.012 3.993 41.759", "As 6.017 -0.019 41.761", "As 2.012 3.988 41.759", "Al 2.009 1.988 43.185", "Al 6.015 5.994 43.185", "Ga 2.009 5.994 43.185", "Ga 6.015 1.988 43.185", "As 4.009 1.990 44.610", "As 0.002 5.997 44.609", "As 4.014 5.992 44.610", "As 0.007 1.985 44.609", "Al 0.004 -0.016 46.034", "Al 4.012 3.991 46.035", "Ga 4.012 -0.016 46.035", "Ga 0.004 3.991 46.034", "As 2.005 -0.014 47.460", "As 6.013 3.994 47.460", "As 6.018 -0.019 47.460", "As 2.010 3.989 47.460", "Al 2.008 1.987 48.885", "Al 6.015 5.995 48.885", "Ga 2.008 5.995 48.884", "Ga 6.015 1.987 48.884", "As 4.009 1.991 50.309", "As 0.002 5.998 50.310", "As 4.014 5.992 50.310", "As 0.007 1.985 50.310", "Al 0.004 -0.016 51.736", "Al 4.012 3.991 51.736", "Ga 4.011 -0.016 51.733", "Ga 0.004 3.991 51.733", "As 2.007 -0.013 53.160", "As 6.014 3.994 53.160", "As 6.016 -0.018 53.160", "As 2.009 3.989 53.160", "Al 2.008 1.988 54.584", "Al 6.015 5.995 54.584", "Ga 2.008 5.995 54.585", "Ga 6.015 1.988 54.585", "As 4.010 1.990 56.007", "As 0.003 5.997 56.008", "As 4.012 5.994 56.007", "As 0.005 1.986 56.008"]}, "run_times": ["r²SCAN relaxation in our DFT code, 9 runs (160 atoms): 239 to 475 s each on 16 vCPUs (AMD EPYC).", "search of the dopant's sites with the learned potential PET-MAD (160 atoms): 195 s on 16 vCPUs (AMD EPYC).", "r²SCAN single point in our DFT code, 18 runs (2 to 160 atoms): 5 to 466 s each on 16 vCPUs (AMD EPYC, Intel Xeon).", "r²SCAN single point in our DFT code, 7 runs (160 to 320 atoms): 153 to 375 s each on 32 vCPUs (AMD EPYC).", "HSE06 single point in our DFT code, 10 runs (160 atoms): 147 to 209 s each on 32 vCPUs (AMD EPYC).", "HSE06 single point in our DFT code, 2 runs (2 to 8 atoms): 9 to 29 s each on 16 vCPUs (AMD EPYC).", "r²SCAN relaxation in our DFT code, 4 runs (320 atoms): 195 to 356 s each on 32 vCPUs (AMD EPYC).", "r²SCAN band edges of a bulk crystal in our DFT code, 4 runs (2 to 8 atoms): 2 to 16 s each on 16 vCPUs (AMD EPYC).", "HSE06 band edges of a bulk crystal in our DFT code, 2 runs (2 to 8 atoms): 8 to 33 s each on 16 vCPUs (AMD EPYC)."]}